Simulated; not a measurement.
{"formula": "Ca2YBiO6", "space_group": "R3", "property": "lattice thermal conductivity", "of": {"temperature_K": 600}, "method": {"name": "the phonons' Boltzmann equation with three-phonon, four-phonon and isotope scattering, and wave-like tunnelling between branches, on forces from r²SCAN", "program": "The DFT code, phono3py 4.13 and FourPhonon 1.3, with our own scripts for the force constants", "known_error": "In our test of r²SCAN near 300 K on 7 crystals with such strongly damped phonons, it was typically a factor of 1.4 from the measured value, and mostly too low."}, "notes": ["The crystal is taken as perfectly ordered, and any mixing of its elements on one kind of site, as in a solid solution, would usually lower the conductivity, and greatly if their masses differ widely.", "The conductivity is a mean over directions, for the perfect lattice as it is at 0 K, whether or not that survives to this temperature.", "The force constants were fitted to the forces in 142 randomly displaced supercells, with Born charges found by perturbation theory with r²SCAN.", "The strongest bonds set the cubic forces' share, which says little of a loosely held atom.", "The carriers' medians are weighted by the heat that each mode carries, and that of the free path needn't be the product of the other two. These medians follow whichever modes still carry the heat, so more scattering can raise them.", "Branches are counted from the lowest at each wavevector.", "The phonons' mesh has 1,089 wavevectors, and a listed mode's share of the heat is that of all its equivalent wavevectors together. The modes nearest Γ also stand for the longer waves that the mesh misses, so their shares, and those of the lowest frequencies, depend on the mesh.", "Tunnelling between branches is in the conductivity, and is left out of the shares of the heat and of the medians.", "An element's sites are numbered in the order in which the structure lists them.", "Wavevectors q are in the reciprocal axes of the conventional cell.", "The vibrations are calculated without spin–orbit coupling, which can shift them with such heavy atoms.", "The remaining notes are on the crystal's structure and ground state.", "The gap in r²SCAN is typically 20 to 30% too narrow, by our tests."], "caution": "Some of these results are doubtful; see the notes after them.", "structure": {"cell": {"a": 5.77, "c": 14.835}, "sites": [["Ca", "3a", 0, 0, 0], ["Ca", "3a", 0, 0, 0.4981], ["Y", "3a", 0, 0, 0.2212], ["Bi", "3a", 0, 0, 0.7152], ["O", "9b", 0.0594, 0.3415, 0.7849], ["O", "9b", 0.0678, 0.7001, 0.2893]], "relaxed_in": "r²SCAN", "starting_structure": "a calculated one from the Alexandria database"}, "values": {"conductivity_W_per_m_K": 3.8, "conductivity_by_axis_W_per_m_K": {"a": 3.9, "b": 3.9, "c": 3.5}, "isotopically_pure_conductivity_W_per_m_K": 3.8, "conductivity_in_100_nm_grains_W_per_m_K": 2.8, "conductivity_by_axis_within_one_100_nm_grain_W_per_m_K": {"a": 2.9, "b": 2.9, "c": 2.6}, "frequency_below_which_heat_is_carried_in_100_nm_grains_cm-1": {"50%": 71, "90%": 178}, "percent_of_heat_by_the_lowest_three_branches_in_100_nm_grains": 80, "lattice_thermal_diffusivity_mm2_per_s": 1.4, "isochoric_heat_capacity_MJ_per_m3_K": 2.75, "heat_carriers": {"median_free_path_nm": 30, "median_speed_km_per_s": 3.0, "median_lifetime_ps": 9.0, "percent_of_heat_capacity_that_carries_half_the_heat": 0.57}, "frequency_below_which_heat_is_carried_cm-1": {"50%": 57, "90%": 148}, "percent_of_heat_by_frequency_cm-1": {"0 to 25": 8, "25 to 50": 31, "50 to 75": 26, "75 to 100": 17, "100 to 125": 4, "125 to 150": 3, "150 to 175": 3, "175 to 200": 2, "200 to 225": 1, "over 225": 4}, "percent_of_heat_by_branch": {"1": 31, "2": 28, "3": 27, "4": 2, "5": 2, "6": 3, "7 to 30": 7}, "modes_that_carry_the_most_heat": [{"branch": 3, "at": "q = (1/11, 0, 0)", "equivalent_wavevectors": 6, "frequency_cm-1": 39, "speed_km_per_s": 6.3, "lifetime_ps": 24, "percent_of_heat": 7.4}, {"branch": 2, "at": "q = (1/11, 0, 0)", "equivalent_wavevectors": 6, "frequency_cm-1": 22, "speed_km_per_s": 3.6, "lifetime_ps": 42, "percent_of_heat": 4.2}, {"branch": 1, "at": "q = (1/11, 0, 0)", "equivalent_wavevectors": 6, "frequency_cm-1": 20, "speed_km_per_s": 3.2, "lifetime_ps": 51, "percent_of_heat": 4.1}, {"branch": 1, "at": "q = (1/11, 0, 1/3)", "equivalent_wavevectors": 6, "frequency_cm-1": 30, "speed_km_per_s": 3.0, "lifetime_ps": 36, "percent_of_heat": 2.7}, {"branch": 3, "at": "q = (0, 1/11, 1/3)", "equivalent_wavevectors": 6, "frequency_cm-1": 58, "speed_km_per_s": 5.7, "lifetime_ps": 9.4, "percent_of_heat": 2.5}, {"branch": 3, "at": "q = (1/11, 0, 1/3)", "equivalent_wavevectors": 6, "frequency_cm-1": 57, "speed_km_per_s": 5.7, "lifetime_ps": 9.2, "percent_of_heat": 2.4}, {"branch": 1, "at": "q = (0, 1/11, 1/3)", "equivalent_wavevectors": 6, "frequency_cm-1": 30, "speed_km_per_s": 3.0, "lifetime_ps": 32, "percent_of_heat": 2.3}, {"branch": 3, "at": "q = (0, 0, 1/3)", "equivalent_wavevectors": 2, "frequency_cm-1": 40, "speed_km_per_s": 5.2, "lifetime_ps": 21, "percent_of_heat": 2.2}], "heat_capacity_weighted_anharmonic_linewidth_percent_of_frequency": 4.3, "cubic_forces_at_classical_thermal_displacements_percent_of_harmonic": 23, "four_phonon_percent_of_heat_carrying_phonons_scattering": 6, "tunnelling_percent_of_conductivity": 12}, "ground_state": {"method": "r²SCAN", "program": "dft", "energy_above_hull_meV_per_atom": 0, "magnetic_order": "none"}, "notes_on_the_results": {"notes": ["The conductivity would be 6% higher without four-phonon scattering, and unchanged in the relaxation-time approximation.", "Our own correction for the longest sound waves, which phono3py's mesh samples poorly, gives 13% of the conductivity.", "The grains' walls are taken to scatter every phonon. The conductivity in grains includes 0.47 W/(m K) of tunnelling, which was calculated again with the walls' scattering added to the modes' widths. The values by axis within one grain include tunnelling.", "Tunnelling isn't calculated again for the mean values without four-phonon scattering and with one isotope of each element, but is held at 0.47 W/(m K).", "By the fitted force constants, the lowest optical mode at Γ is 164 cm⁻¹, moving the atoms mostly along c, with 51% of its kinetic energy on Ca (45% on Ca1), 24% on Y and 22% on Bi; and the lowest mode of the waves that double the cell, at q = (0, 1/2, 1), is 84 cm⁻¹, with 54% of its kinetic energy on Bi, 20% on O (10% on O2), 13% on Y and 13% on Ca. A mode can be low because its atoms are heavy, so these shares needn't show which atom is held most loosely.", "At 600 K its phonons are strongly damped. Heat then also shifts their frequencies, which is left out, and can change the value by a third or more.", "A separate calculation of its harmonic spectrum, by frozen waves, found no imaginary mode at its own wavevectors."]}, "run_times": {"this_property": ["Drawing of randomly displaced supercells: 2 s on 4 vCPUs (AMD EPYC).", "r²SCAN single point, 132 runs: from 9 s (30 atoms, 6 k-points) to 30 s (40 atoms, 12 k-points) on 4 vCPUs (AMD EPYC), summing to 37 min.", "r²SCAN single point, 14 runs (50 atoms): from 7 s to 12 s (both of those: 9 k-points) on 16 vCPUs (AMD EPYC), summing to 2.1 min.", "r²SCAN DFPT permittivity and Born charges with their ground state (10 atoms, 5×5×5 k-mesh, further k-points of its own for the field's response): 9 s on 16 vCPUs (AMD EPYC).", "phono3py and FourPhonon, phonon Boltzmann transport with three-phonon scattering and randomly sampled four-phonon processes, after a fit of force constants to given forces (10 atoms, 1,089 three-phonon q-points): 4.3 min on 16 vCPUs (AMD EPYC).", "Together these used 4.2 vCPU-hours."]}}